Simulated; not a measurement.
{"formula": "Y2GeI2", "space_group": "R-3m", "property": "effective masses", "method": {"name": "r²SCAN+rVV10 without spin–orbit coupling or phonons, as the bare bands' conductivity masses, averaged over each edge's carriers at 300 K", "program": "The DFT code and BoltzTraP2 26.3.1", "known_error": "In our tests against HSE06 with spin–orbit coupling, r²SCAN's mean masses were 8% off for the electrons of 12 semiconductors and 13% off for the holes of nine, which were mostly too light."}, "notes": ["A carrier's mass is the harmonic mean over directions.", "The distance to the next band is the least at one k-point, among the states within 0.1 eV of the edge.", "Spin–orbit coupling on its heavy atoms can change the masses markedly.", "Spin–orbit coupling splits a degenerate valence top, and can make the holes' density-of-states mass lighter.", "Coordinates of k are in the reciprocal axes of the conventional cell.", "The remaining notes are on the crystal's structure and ground state.", "With spin–orbit coupling a gap in r²SCAN+rVV10 is usually too narrow, so it needn't be nearer the real one than the gap without."], "caution": "The crystal's structure or ground state is in some doubt; see the notes after the results.", "values": {"electron_mass_mₑ": 0.39, "electron_masses_by_direction_mₑ": {"in the ab plane": 0.26, "along c": 11}, "electron_density_of_states_mass_mₑ": 1.9, "effective_density_of_conduction_states_at_300_K_per_cm3": 6.7e+19, "conduction_bottom_at": "zone-boundary point k = (0.5, 0, 0.5)", "distance_to_the_next_conduction_band_eV": 2.36, "hole_mass_mₑ": 0.92, "hole_masses_by_direction_mₑ": {"in the ab plane": 0.64, "along c": 9.1}, "hole_density_of_states_mass_mₑ": 2.0, "effective_density_of_valence_states_at_300_K_per_cm3": 6.9e+19, "valence_top_at": "Γ", "distance_to_the_next_valence_band_eV": 0.0}, "structure": {"cell": {"a": 4.215, "c": 31.629}, "sites": [["Y", "6c", 0, 0, 0.3824], ["Ge", "3a", 0, 0, 0], ["I", "6c", 0, 0, 0.221]], "relaxed_in": "r²SCAN+rVV10", "starting_structure": "a calculated one from the Materials Project"}, "ground_state": {"method": "r²SCAN+rVV10", "program": "dft", "energy_above_hull_meV_per_atom": 0, "magnetic_order": "none"}, "notes_on_the_results": {"notes": ["Two bands meet at the valence top, to within 5 meV.", "The remaining notes are on the crystal's structure and ground state.", "In r²SCAN+rVV10, a gap as narrow as this crystal's is often half the real one, or less."]}, "run_times": {"this_property": ["r²SCAN+rVV10 single point with band energies (5 atoms, 169 k-points, bands at 48 k-points): 10 s on 4 vCPUs (Intel Xeon).", "r²SCAN+rVV10 single point with band energies, 5 runs (5 atoms, 169 k-points): from 6 s to 17 s (both of those: bands at 320 k-points) on 16 vCPUs, summing to 49 s.", "BoltzTraP2, band interpolation and Boltzmann transport (5 atoms, 3 bands, 712 irreducible k-points): 43 s on 4 vCPUs (AMD EPYC).", "Together these used 17 vCPU-minutes."]}}